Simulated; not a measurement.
{"formula": "Li7Nb8O24", "space_group": "P1", "property": "orbital make-up of the electronic states", "method": {"name": "r²SCAN, with Löwdin's projections of the states", "program": "our DFT code", "known_error": "In our tests on 61 crystals, our DFT code and VASP agreed within 0.05 eV on a centre and 1 point on a share nine times in ten, but another choice of orbitals often changes a share by 10 to 60% of itself, and typically moves a centre by 0.1 eV, or by 0.3 for an early metal's d and 0.7 for a metal's p."}, "notes": ["Our DFT code projects the states on free atoms' orbitals, made orthogonal by Löwdin's method, and our own script averages over energy, so counts and shares are approximate.", "A shell's centre is the mean energy of the middle 80% of its filled states, over all its element's atoms, and its marks are the means around their 10% and 90% points. Its count includes its share of the bonds, so a formally empty shell has one too.", "What a shell has below the lowest energy that is counted, as in the 2s bands of N, O and F, is left out, so its count can be short.", "Energies are from the valence-band top, and states are counted down to −12 eV. A shell may have gaps between its marks, so its centre is a mean and needn't be a level. Weight in a distant band can pull a mark far out, and the centre too.", "The shares of the highest filled and the lowest empty state are means over any states that are degenerate with them. Those within 0.3 eV can differ, since a flatter band nearby can outweigh that state.", "The rest of the states lies in shells that aren't named, such as most elements' outer s, or in no orbital, as between the atoms. Most metals' empty p shells aren't projected on, so their neighbours' counts and shares take in part of that weight.", "The remaining notes are on the crystal's structure and ground state.", "Where the moments lie on non-metals, the gap in r²SCAN can be far narrower than a hybrid functional's.", "r²SCAN can choose the wrong magnetic order, or give one to a crystal that really has none."], "caution": "The crystal's structure or ground state is in some doubt; see the notes after the results.", "structure": {"cell": {"a": 5.182, "b": 8.871, "c": 9.72, "alpha": 72.71, "beta": 89.75, "gamma": 89.77}, "sites": [["Li", "1a", 0, 0, 0], ["Li", "1a", 0.0025, 0.2572, 0.2534], ["Li", "1a", 0.0182, 0.7565, 0.7623], ["Li", "1a", 0.494, 0.2551, 0.7418], ["Li", "1a", 0.4955, 0.509, 0.0083], ["Li", "1a", 0.492, 0.0109, 0.4985], ["Li", "1a", 0.4981, 0.758, 0.2464], ["Nb", "1a", 0.0118, 0.3603, 0.9247], ["Nb", "1a", 0.4991, 0.1205, 0.1725], ["Nb", "1a", 0.5008, 0.3725, 0.419], ["Nb", "1a", 0.5037, 0.8672, 0.9254], ["Nb", "1a", 0.5339, 0.6164, 0.683], ["Nb", "1a", 0.9968, 0.1168, 0.6722], ["Nb", "1a", 0.998, 0.6142, 0.1764], ["Nb", "1a", 0.9969, 0.8694, 0.4162], ["O", "1a", 0.1208, 0.4732, 0.076], ["O", "1a", 0.1263, 0.9638, 0.5792], ["O", "1a", 0.1758, 0.1699, 0.0747], ["O", "1a", 0.1801, 0.692, 0.5893], ["O", "1a", 0.1935, 0.7932, 0.0769], ["O", "1a", 0.2086, 0.2783, 0.5766], ["O", "1a", 0.306, 0.0428, 0.8288], ["O", "1a", 0.3178, 0.419, 0.8261], ["O", "1a", 0.3136, 0.5487, 0.3181], ["O", "1a", 0.3152, 0.9202, 0.3231], ["O", "1a", 0.3721, 0.2246, 0.326], ["O", "1a", 0.3806, 0.7201, 0.8332], ["O", "1a", 0.5893, 0.4773, 0.5776], ["O", "1a", 0.6241, 0.9756, 0.0783], ["O", "1a", 0.6828, 0.6706, 0.0783], ["O", "1a", 0.6877, 0.1706, 0.5733], ["O", "1a", 0.6863, 0.2977, 0.0717], ["O", "1a", 0.6862, 0.8002, 0.572], ["O", "1a", 0.8124, 0.548, 0.8251], ["O", "1a", 0.8041, 0.0505, 0.3234], ["O", "1a", 0.8144, 0.4172, 0.3208], ["O", "1a", 0.822, 0.9173, 0.8295], ["O", "1a", 0.8703, 0.729, 0.3239], ["O", "1a", 0.8744, 0.2254, 0.8241]], "relaxed_in": "r²SCAN", "starting_structure": "a calculated one from the Alexandria database"}, "values": {"filled_shells": {"Nb 4d": {"electrons_per_atom": 2.5, "centre_eV": -3.35, "lower_mark_eV": -4.6, "upper_mark_eV": -1.4}, "O 2p": {"electrons_per_atom": 4.9, "centre_eV": -1.95, "lower_mark_eV": -4.2, "upper_mark_eV": -0.4}}, "shares_within_0.3_eV_of_the_valence_band_top_percent": {"O 2p": 97, "Nb 4d": 2, "the rest": 2}, "shares_within_0.3_eV_of_the_conduction_band_bottom_percent": {"O 2p": 92, "Nb 4d": 5, "the rest": 3}, "shares_of_the_highest_filled_state_percent": {"O 2p": 98, "Nb 4d": 1, "the rest": 1}, "shares_of_the_lowest_empty_state_percent": {"O 2p": 91, "Nb 4d": 6, "the rest": 3}, "other_spins_edge_below_the_valence_band_top_eV": 0.01, "other_spins_edge_above_the_conduction_band_bottom_eV": 2.62, "top_and_bottom_have_opposite_spins": false}, "ground_state": {"method": "r²SCAN", "program": "our DFT code", "energy_above_hull_meV_per_atom": 42, "magnetic_order": "ferromagnetic", "kind_of_order_is_decided_in_this_method": false}, "notes_on_the_results": {"notes": ["The remaining notes are on the crystal's structure and ground state.", "The magnetic order is undecided, since the lowest states are too close to rank with confidence."]}, "run_times": {"this_property": ["Our DFT code, r²SCAN single point with density of states (39 atoms, 96 k-points, 462-point k-mesh for the density of states, spin-polarised): 15 min on 16 vCPUs (AMD EPYC)."]}}